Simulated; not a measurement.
{"formula": "FeSbS", "space_group": "P2_1/c", "property": "electric field gradients and quadrupole couplings", "method": {"name": "r²SCAN", "program": "dft", "known_error": "In our tests on 74 crystals, 83 quadrupole couplings of various elements lay typically 10% from the measured ones, and within 25% four times in five, though small ones can be far off."}, "notes": ["The gradients are for atoms at rest. Vzz is the tensor's principal value of largest size. A coupling is the size of eQVzz/h, for the isotope's tabulated quadrupole moment Q (Stone, IAEA, INDC(NDS)-0833, 2021).", "Spin–orbit coupling is left out, which can move the gradients at and beside Sb. In our tests it moved some heavy elements' by next to nothing, and Bi's in Bi₂Se₃ by over half."], "caution": "The crystal's structure or ground state is in some doubt; see the notes after the results.", "structure": {"cell": {"a": 6.018, "b": 5.908, "c": 5.996, "beta": 112.19}, "sites": [["Fe", "4e", 0.1986, 0.0169, 0.1972], ["Sb", "4e", 0.3527, 0.6319, 0.1305], ["S", "4e", 0.1415, 0.137, 0.8288]], "relaxed_in": "r²SCAN", "starting_structure": "a measured one from the Crystallography Open Database"}, "values": {"sites": {"Fe": {"Vzz_1e21_V_per_m2": -5.04, "asymmetry": 0.21}, "Sb": {"Vzz_1e21_V_per_m2": 34.4, "asymmetry": 0.2, "Vzz_axis": "towards a neighbouring S", "isotope": "121Sb", "quadrupole_coupling_size_MHz": 452, "highest_NQR_line_MHz": 134}, "S": {"Vzz_1e21_V_per_m2": -4.18, "asymmetry": 0.26, "isotope": "33S", "quadrupole_coupling_size_MHz": 7.02, "highest_NQR_line_MHz": 3.55}}}, "ground_state": {"method": "r²SCAN", "program": "dft", "energy_above_hull_meV_per_atom": 114, "magnetic_order": "none"}, "notes_on_the_results": {"notes": ["By Löwdin's projections, Sb's p orbital along the axis of Vzz holds 0.84 electrons, and the two across it 1.16 each on average. These counts move charge from anions to cations, so they compare only between sites with like neighbours, and to about 0.03 electron. They can explain a change of tens of percent in a gradient, but no smaller one.", "The remaining notes are on the crystal's structure and ground state.", "Without spin–orbit coupling, a narrow gap in r²SCAN of a compound of Sb, Te, Hg or Tl can be too wide as well as too narrow."]}, "run_times": {"this_property": ["r²SCAN single point with electric field gradients (12 atoms, 192 k-points): 13 s on 4 vCPUs (AMD EPYC).", "r²SCAN single point (12 atoms, 192 k-points): 42 s on 4 vCPUs (AMD EPYC).", "Together these used 3.7 vCPU-minutes."]}}